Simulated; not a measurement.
{"formula": "Ca3Zr3WN8", "space_group": "R-3m", "property": "lattice thermal conductivity", "of": {"temperature_K": 300}, "method": {"name": "harmonic phonons by finite displacements in r²SCAN", "program": "Our DFT code for the forces and phonopy 4.13 for the interpolation, with our own scripts for the force constants and sums", "known_error": "In our tests of r²SCAN, 11 of 136 crystals with a measured structure had an imaginary mode, and in 7 crystals whose lowest mode was at 20i to 73i cm⁻¹, VASP's lay within 9 cm⁻¹ of it."}, "notes": ["The values leave out spin–orbit coupling."], "caution": "Some of these results are doubtful; see the notes after them.", "values": {"conductivity_W_per_m_K": null}, "structure": {"cell": {"a": 6.464, "c": 16.846}, "sites": [["Ca", "9d", 0.5, 0, 0.5], ["Zr", "9e", 0.5, 0, 0], ["W", "3a", 0, 0, 0], ["N", "6c", 0, 0, 0.2621], ["N", "18h", 0.1543, 0.8457, 0.0664]], "relaxed_in": "r²SCAN", "starting_structure": "a calculated one from the Alexandria database"}, "ground_state": {"method": "r²SCAN", "program": "our DFT code", "energy_above_hull_meV_per_atom": 50, "magnetic_order": "none"}, "notes_on_the_results": {"notes": ["No conductivity was calculated, since the Boltzmann equation needs every phonon to be real.", "There are imaginary modes at 4 of the 4 wavevectors that were calculated. The lowest calculated mode is 158i cm⁻¹ at Γ. It has 41% of its kinetic energy on N, 32% on W and 21% on Zr, and moves the atoms mostly perpendicular to c. N moves furthest. So the crystal would distort at 0 K, unless zero-point motion prevents it. Heat can make such a structure stable, which harmonic phonons can't show.", "The remaining notes are on the crystal's structure and ground state.", "At its size, the gap in r²SCAN is typically 20 to 40% too narrow, by our tests, and can be under half the real one."]}, "run_times": {"this_property": ["Our DFT code, r²SCAN single point (15 atoms, 400 k-points): 29 s on 4 vCPUs (Intel Xeon).", "Our DFT code, r²SCAN single point, 49 runs: from 14 s (15 atoms, 400 k-points) to 2.2 min (30 atoms, 200 k-points) on 16 vCPUs, summing to 43 min.", "Our DFT code, r²SCAN DFPT permittivity and Born charges with their ground state (15 atoms, 6×6×6 k-mesh, further k-points of its own for the field's response): 77 s on 16 vCPUs (Intel Xeon).", "phonopy, phonon spectrum and thermal properties from given force constants (15 atoms): 11 s on 4 vCPUs (Intel Xeon).", "phonopy, phonon density of states from given force constants (15 atoms): 5 s on 4 vCPUs (Intel Xeon).", "Together these used 12 vCPU-hours."]}}